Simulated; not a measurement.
{"formula": "Nd3RuO7", "space_group": "Amm2", "property": "orbital make-up of the electronic states", "method": {"name": "r²SCAN, with Löwdin's projections of the states", "program": "our DFT code", "known_error": "In our tests on 61 crystals, our DFT code and VASP agreed within 0.05 eV on a centre and 1 point on a share nine times in ten, but another choice of orbitals often changes a share by 10 to 60% of itself, and typically moves a centre by 0.1 eV, or by 0.3 for an early metal's d and 0.7 for a metal's p."}, "notes": ["Our DFT code projects the states on free atoms' orbitals, made orthogonal by Löwdin's method, and our own script averages over energy, so counts and shares are approximate.", "A shell's centre is the mean energy of the middle 80% of its filled states, over all its element's atoms, and its marks are the means around their 10% and 90% points. Its count includes its share of the bonds, so a formally empty shell has one too.", "What a shell has below the lowest energy that is counted, as in the 2s bands of N, O and F, is left out, so its count can be short.", "Energies are from the valence-band top, and states are counted down to −12 eV. A shell may have gaps between its marks, so its centre is a mean and needn't be a level. Weight in a distant band can pull a mark far out, and the centre too.", "The shares of the highest filled and the lowest empty state are means over any states that are degenerate with them. Those within 0.3 eV can differ, since a flatter band nearby can outweigh that state.", "The rest of the states lies in shells that aren't named, such as most elements' outer s, or in no orbital, as between the atoms. Most metals' empty p shells aren't projected on, so their neighbours' counts and shares take in part of that weight.", "The d shell of Nd is wide enough to take in part of the neighbours' states, so its weight in the filled states can be too high.", "The remaining notes are on the crystal's structure and ground state.", "Nd is calculated as trivalent, with its 4f electrons held in the core, so their moment and levels are left out. Its PAW file is pslibrary's, regenerated with an added f projector that was set by agreement with VASP.", "r²SCAN can choose the wrong magnetic order, or give one to a crystal that really has none."], "caution": "The crystal's structure or ground state is in some doubt; see the notes after the results.", "structure": {"cell": {"a": 7.514, "b": 10.921, "c": 7.505}, "sites": [["Nd", "4c", 0.2475, 0, 0], ["Nd", "4d", 0, 0.2184, 0.3386], ["Nd", "4e", 0.5, 0.2252, 0.7235], ["Ru", "4c", 0.2515, 0, 0.5347], ["O", "2a", 0, 0, 0.4583], ["O", "2b", 0.5, 0, 0.6216], ["O", "4d", 0, 0.1331, 0.0582], ["O", "4e", 0.5, 0.1308, 0.0027], ["O", "8f", 0.2111, 0.1248, 0.7229], ["O", "8f", 0.2934, 0.127, 0.3628]], "relaxed_in": "r²SCAN", "starting_structure": "a calculated one from the Materials Project"}, "values": {"filled_shells": {"Nd 5d": {"electrons_per_atom": 1.2, "centre_eV": -2.62, "lower_mark_eV": -4.6, "upper_mark_eV": -1.1}, "Ru 4d": {"electrons_per_atom": 5.5, "centre_eV": -4.01, "lower_mark_eV": -6.0, "upper_mark_eV": -0.2}, "O 2p": {"electrons_per_atom": 4.9, "centre_eV": -2.28, "lower_mark_eV": -4.8, "upper_mark_eV": -0.7}}, "shares_within_0.3_eV_of_the_valence_band_top_percent": {"O 2p": 58, "Ru 4d": 35, "Nd 5d": 3, "the rest": 3}, "shares_within_0.3_eV_of_the_conduction_band_bottom_percent": {"Ru 4d": 62, "O 2p": 30, "Nd 5d": 5, "the rest": 3}, "shares_of_the_highest_filled_state_percent": {"O 2p": 57, "Ru 4d": 37, "Nd 5d": 3, "the rest": 3}, "shares_of_the_lowest_empty_state_percent": {"Ru 4d": 66, "O 2p": 21, "Nd 5d": 8, "the rest": 6}}, "ground_state": {"method": "r²SCAN", "program": "our DFT code", "energy_above_hull_meV_per_atom": 0, "magnetic_order_without_4f_moments": "antiferromagnetic"}, "notes_on_the_results": {"notes": ["The remaining notes are on the crystal's structure and ground state.", "The crystal's relaxation began in space group P2_1/m with 44 atoms in the primitive cell, and didn't keep that symmetry, though it ended within 0.03 Å of some that it had lacked.", "Without a U, the gap in r²SCAN of a compound with moments on an open d shell can be several times too narrow.", "The ground state leaves out spin–orbit coupling, which is strong on Ru, and can change or remove the moments, and with them the order and any gap."]}, "run_times": {"this_property": ["Our DFT code, r²SCAN single point with density of states (88 atoms, 3×3×3 k-mesh, 180-point k-mesh for the density of states, spin-polarised): 47 min on 16 vCPUs (AMD EPYC)."]}}